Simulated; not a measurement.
{"formula": "Ti3AlC4", "space_group": "Pm-3m", "property": "dilute substitutional solute", "of": {"solute": "Si"}, "method": {"name": "r²SCAN supercell, relaxed in a fixed cell and corrected for its strain", "program": "dft", "known_error": "In pure non-magnetic metals, plain r²SCAN missed 22 measured heats of solution by 0.13 eV on average and up to 0.5, 32 changes of volume by 0.6 Å³ and up to 3.8, with transition metals' the worst, and 18 bindings with a vacancy by 0.07 eV and up to 0.2, and all three heats at saturation were 0.3 to 0.7 eV too high; no compound was checked."}, "notes": ["One atom of Si took the place of one of Al or C or Ti in a supercell of 72 atoms that repeats every 9.6 Å, and the atoms were relaxed in the fixed cell. Each of four unlike sites was calculated.", "No site between the atoms was calculated. Each relaxation kept its starting symmetry, so a lower form with less would have been missed. Zero-point motion and the entropy of vibrations are left out.", "Only the kinds of vacancy beside the solute were calculated, and the host's commonest may be another.", "An element's sites are numbered in the order in which the structure lists them."], "values": {"replaces": "Al", "heat_of_solution_from_its_element_eV": -0.1, "chemical_potential_of_the_replaced_atom_for_that_heat_from_its_element_eV": -0.39, "heat_of_solution_at_saturation_eV": 0.5, "change_of_volume_Å3_per_solute_atom": -2.6, "strongest_binding_with_a_neighbouring_vacancy_that_is_not_rare_at_that_chemical_potential_eV": 0.12, "that_vacancy_is_of": "C"}, "structure": {"cell": {"a": 4.314}, "sites": [["Ti", "3c", 0, 0.5, 0.5], ["Al", "1a", 0, 0, 0], ["C", "1b", 0.5, 0.5, 0.5], ["C", "3d", 0.5, 0, 0]], "relaxed_in": "r²SCAN", "starting_structure": "an ordered model of a disordered alloy, made by putting other elements into a structure from the Materials Project or the Crystallography Open Database and relaxing it with the learned potential PET-OMat"}, "ground_state": {"method": "r²SCAN", "program": "dft", "energy_above_hull_meV_per_atom": 233, "magnetic_order": "none"}, "notes_on_the_results": {"notes": ["Its heat of solution on Al is −0.10 eV, counted from Si (space group Fd-3m), so dissolving it gives off heat. That is for the growth of the host that favours the solute most, with a chemical potential, counted from the element at 0 K, of −0.39 eV for Al, in equilibrium with elemental C and solid TiC from the Materials Project. It would be 1.70 eV on C2, 1.82 eV on Ti and 3.19 eV on C1, in the growth that favours each. At saturation the heat on Al is 0.50 eV, with chemical potentials, counted from the elements at 0 K, of −0.60 eV for Si and −0.39 eV for Al, in equilibrium with solid TiC from the Materials Project and solid SiC from the Materials Project. The higher that is, the less dissolves. The host lies 233 meV per atom above its competing phases, which set the chemical potentials. Its own atoms' are on average that much higher, and one element's may be several times that, which would shift the heats.", "Relaxing moves the nearest atoms: 6 C by 0.08 Å inwards on average. By the cell's stress and the host's bulk modulus, each atom of Si would shrink the crystal by 2.6 Å³, or 26% of a mean atom's volume. No moment was put on the solute.", "Its binding energy with a vacancy of C2 at 2.16 Å is 0.12 eV, so they attract. There the Si, which is on Al, moves 0.29 Å away from the empty site. With other neighbours it is −0.01 eV for Al at 4.31 Å. Each is counted from the solute and the vacancy in cells of their own, with every cell corrected for its strain. A lone vacancy takes −1.74 eV on C2 and 5.60 eV on Al, in the growth for which the heat of solution is given. A kind that takes over 0.3 eV more than the cheapest is rare, and its binding doesn't count."]}, "run_times": {"this_property": ["Choice of a supercell: 2 s on 16 vCPUs (AMD EPYC).", "r²SCAN single point, 19 runs: from 17 s (8 atoms, 1,944 k-points) to 5.5 min (71 atoms, 6×6×6 k-mesh) on 16 vCPUs, summing to 32 min.", "r²SCAN relaxation in a fixed cell, 16 runs (3×3×3 k-mesh): from 18 s (71 atoms, 6 steps) to 96 s (71 atoms, 7 steps) on 16 vCPUs, summing to 12 min.", "Together these used 12 vCPU-hours.", "Its runs, timed or not, include those on the perfect crystal, but not any shared ones behind its elements' energies and its competing phases."]}}